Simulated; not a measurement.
{"formula": "Na3Pm3HfS8", "space_group": "R-3m", "property": "refractive index and optical absorption", "method": {"name": "r²SCAN+rVV10 by independent particles, moved to HSE06's gap, without excitons, local fields, phonons or spin–orbit coupling", "program": "our DFT code", "known_error": "We have no test with 4f electrons held in the core, and in our tests on 54 other crystals with direct gaps over 1.2 eV, it missed the refractive index measured below the gap by 3% on average."}, "notes": ["The 4f electrons of Pm are held in the core, so every transition from or to them is missing, and the real crystal can absorb light below these onsets.", "The onsets share the error of HSE06's gap. In our tests on six semiconductors with 4f electrons in the core, HSE06's gap was narrower than the measured one, mostly an edge of absorption, by 0.35 eV on average and by up to 0.6.", "The remaining notes are on the crystal's structure and ground state.", "Pm is calculated as trivalent, with its 4f electrons held in the core, so their moment and levels are left out. Its PAW file is pslibrary's, regenerated with an added f projector that was set by agreement with VASP.", "The gap in r²SCAN+rVV10 is usually too narrow, but the 4f levels that are left out, above all Pr's and Tb's, can really lie inside a wide gap, and make the real one narrower still.", "The ground state's values with spin–orbit coupling are our DFT code's without it, plus the changes that VASP finds in r²SCAN, since our DFT code can't add it with our PAW files that hold 4f electrons in the core."], "caution": "Some of these results are doubtful; see the notes after them.", "structure": {"cell": {"a": 8.002, "c": 19.767}, "sites": [["Na", "9d", 0.5, 0, 0.5], ["Pm", "9e", 0.5, 0, 0], ["Hf", "3a", 0, 0, 0], ["S", "6c", 0, 0, 0.254], ["S", "18h", 0.1534, 0.8466, 0.074]], "relaxed_in": "r²SCAN+rVV10", "starting_structure": "a calculated one from the Alexandria database"}, "values": {"refractive_index_at_long_wavelengths": 2.3, "electronic_permittivity": 5.29, "refractive_index_at_589_nm": 2.44, "refractive_index_at_589_nm_by_polarisation": {"across c": 2.51, "along c": 2.29}, "birefringence_at_long_wavelengths": 0.177, "birefringence_at_589_nm": 0.226, "abbe_number": null, "onset_of_direct_absorption_at_1_per_μm_eV": 3.43, "onset_above_band_gap_eV": 0.7, "onset_of_direct_absorption_at_10_per_μm_eV": 3.58, "direct_absorption_at_589_nm_per_μm": 0, "efficiency_of_an_ideal_solar_cell_0.5_μm_thick_by_direct_absorption_percent": 2.8}, "ground_state": {"method": "r²SCAN+rVV10", "program": "our DFT code", "energy_above_hull_meV_per_atom": 29, "magnetic_order_without_4f_moments": "none"}, "notes_on_the_results": {"notes": ["Every transition is moved up by 0.56 eV, which makes the least direct gap 2.73 eV, as in HSE06. That is also its band gap.", "The transition across r²SCAN+rVV10's least direct gap, at Γ, is weak: its Kane energy 2|p|²/m is 0.09 eV, as a mean over polarisations (0.13 across c and 0.00 along c). That is summed over the 2 transitions within about 0.03 eV of the lowest. The first transition at that point whose mean Kane energy is 1 eV or more lies 0.74 eV higher.", "Direct absorption that is under 1 per μm, but can still matter in a thick piece, begins at the least direct gap of 2.73 eV.", "Some polarisation reaches 1 per μm at 3.42 eV, and at 3.53 eV all of them do, a spread of 0.11 eV. By axis, it is first reached at 3.42 eV across c and 3.53 eV along c.", "Up to 10 eV, the mean ε₂, smoothed by 0.1 eV, has peaks of 9.3 at 4.1 eV and 8.9 at 7.1 eV.", "The mean index rises by 0.1258 from 656 to 486 nm, for an Abbe number of 11.5, which doesn't count, since the crystal absorbs at or near those wavelengths.", "Sunlight (AM1.5G) offers 3.7 mA/cm² above the band gap of 2.73 eV, of which a film 500 nm thick on a mirror, with no reflection at its front, absorbs 1.3. With only the radiative loss of a perfect absorber with that gap, a film's efficiency would be 2.8%.", "Spin–orbit coupling, which is left out, narrows the least direct gap by an estimated 0.06 eV, and may move the onsets by as much."]}, "run_times": {"this_property": ["Our DFT code, HSE06 single point with band energies (15 atoms, 3×3×3 k-mesh, bands at 4 k-points): 95 s on 16 vCPUs (Intel Xeon).", "Our DFT code, r²SCAN+rVV10 single point with independent-particle optics (15 atoms, 4×4×4 k-mesh, 155 bands, k·p interpolation between the k-points): 1.9 min on 4 vCPUs (Intel Xeon).", "Our DFT code, r²SCAN+rVV10 single point with independent-particle optics (15 atoms, 4×4×4 k-mesh, 1 k-point for the optics, 47 empty bands): 68 s on 4 vCPUs (Intel Xeon).", "Together these used 38 vCPU-minutes."]}}